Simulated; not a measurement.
{"step": "Al(acac)Cl* → Al(acac)* + Cl*", "abbreviations": {"acac": "acetylacetonate, C5H7O2"}, "face": "NiAl(110)", "about": "Part of a network of reactions for the thermal atomic layer deposition of NiAl on itself. The slab was cut from the crystal at rev-vdW-DF2's lattice (a = 2.881 Å), and is 6.2 Å thick, with its lowest 50% of atoms held and Al and Ni outermost. In rev-vdW-DF2 it had the lowest surface energy of 8 endings of 5 low-index faces that aren't polar, each in its smallest cell, at chemical potentials midway between those of the film's equilibria with its two neighbouring solids. In rev-vdW-DF2's tests of this slab with Cl, CO and an adatom, a finer k-mesh than the energies' moved an energy of adsorption by up to 0.02 eV (1.2%), a wider cell (where the site was the same) by 0.01 eV (1.1%), and more held layers by 0.04 eV (2.9%), where the percentages are of those energies' mean size.", "method": "Plane-wave PAW DFT in our DFT code. rev-vdW-DF2 made the structures and vibrations, from starts that learned potentials proposed, and r²SCAN+rVV10, optB88-vdW and RPBE are single points on those structures. optB88-vdW is close kin to rev-vdW-DF2, so their agreement shows little, and RPBE has no dispersion, so it binds large fragments too weakly. A star marks what is adsorbed. Each fragment is alone in its cell on a clean face, where a film that grows is crowded and rough. Energies are electronic, with no zero-point energy unless they say so. The slab is Al32Ni32, with its lowest 32 atoms held, in a cell of 0.94 nm² by 25 Å, with a dipole correction. Its k-mesh is 2×2 shifted for structures and 3×3 for energies, which are extrapolated from a Gaussian smearing of 0.2 eV. Each energy had a search for lower electronic states. rev-vdW-DF2's also tested for a magnet, and the other methods have spin only where it found one. Wavenumbers are with the slab held still, so by the reduced mass the stretch of a bond to one of its atoms is too low, by up to about half where that atom is much the lighter. Reactants and products are each at their lowest found, and apart, from runs that aren't among those timed here. Atoms count as bonded within 1.22 times the sum of their covalent radii plus 0.1 Å, and hollows of different stacking aren't told apart.", "search": "The learned potential PET-MAD began 18 scans and 40 guesses with the bonds half made, and refined the lowest, which it also tried at 24 other places. Another learned potential climbed from 32 copies of the lowest tops. DFT tried 4 of the lowest paths, and a lower one may exist. Moves between sites and conformers are taken to be faster than the step. One calculator jumped between all these structures, which is the likely cause of any warning on its trajectory's energy.", "known_errors": ["Against 15 barriers of small molecules on Ru, Rh, Ir and NiAl, derived from measurements (three are those of functionals that match molecular beams, one of them RPBE), the mean absolute error was 0.41 eV (46% of the mean size) in rev-vdW-DF2, 0.50 (55%) in r²SCAN+rVV10, 0.35 (39%) in optB88-vdW and 0.16 (18%) in RPBE. On average rev-vdW-DF2 put the 7 from the gas 0.56 eV (77%) too low, the 5 splittings on the surface 0.29 eV (31%) too low and the 3 recombinations 0.28 eV (22%) too high. In rev-vdW-DF2, 29 differences between them of over 0.2 eV (0.87 on average) were 58% off, and 86% had the right sign. So rev-vdW-DF2 missed our pass mark (0.2 eV and 25%, with differences under 50% off and 85% right in sign). RPBE met it. Trends between faces are barely tested. No measured case had a halogen, a precursor or a large ligand, or was on Mo or a silicide.", "In all 26 whole reactions that were checked against tabulated enthalpies (of metal halides, carbonyls and RuO₄), all four methods put the way from the gaseous precursor to the film too far uphill, by a mean 1.6 to 1.9 eV a molecule (47% to 57% of the mean size). Their spread doesn't show this error, and how it's shared among the steps is unknown.", "A random 162 steps were searched again on PET-MAD alone, about three times as hard and from another seed. In rev-vdW-DF2 its top was over 0.1 eV lower (about 14% of a typical barrier) in 24, and that much higher in 11. Only 10 of the lower ones were converged saddles that lead to the products, and those were at most 0.5 eV lower.", "As a test of the program alone, VASP made r²SCAN+rVV10 single points on the same structures for 1099 steps of smaller fragments without spin. Its barriers differed from our DFT code's by a mean 0.004 eV (0.6% of their mean size), and by at most 0.03."], "outcome": "The top is a saddle that was converged on DFT's forces, with a negative curvature along its mode. DFT relaxations from its two sides gave the structures before and after it. Those could stop at 0.05 eV/Å, so either may be a shelf and no true minimum.", "top_above_the_reactants_eV": {"rev-vdW-DF2": 0.58, "r²SCAN+rVV10": 0.56, "optB88-vdW": 0.62, "RPBE": 0.35, "range": "0.27 eV, 51% of their mean size (0.06 eV without RPBE)"}, "reaction_energy_eV": {"rev-vdW-DF2": 0.64, "r²SCAN+rVV10": 0.55, "optB88-vdW": 0.74, "RPBE": 0.58, "range": "0.19 eV, 30% of their mean size (0.19 eV without RPBE)", "signs": "agree"}, "rates": {"about": "By transition-state theory, at kT/h over the highest in free energy of the top and the two sides, with no tunnelling, diffusion or count of equivalent paths. Where two fragments meet, a constant is per site, and is to be multiplied by both coverages. The adsorbate's atoms vibrate harmonically on a rigid slab, with imaginary modes and those under 50 cm⁻¹ raised to that, which understates the entropy of what is loosely bound.", "°C": [200, 300, 400], "forward": {"rev-vdW-DF2_zero_point_change_to_the_top_eV": -0.01, "rev-vdW-DF2_prefactor_over_the_top_at_300_°C_per_s": "5.2e+12", "log10_rate_constant_per_s": {"rev-vdW-DF2": [6.4, 7.6, 8.5], "r²SCAN+rVV10": [6.8, 7.9, 8.6], "optB88-vdW": [5.3, 6.8, 7.8], "RPBE": [7.0, 8.2, 9.0], "range": [1.7, 1.4, 1.2], "range_without_RPBE": [1.5, 1.1, 0.8]}}, "backward": {"rev-vdW-DF2_zero_point_change_to_the_top_eV": 0.0, "rev-vdW-DF2_prefactor_over_the_top_at_300_°C_per_s": "3.7e+12", "log10_rate_constant_per_s": {"rev-vdW-DF2": [13.0, 13.1, 13.1], "r²SCAN+rVV10": [12.4, 12.5, 12.5], "optB88-vdW": [13.0, 13.1, 13.1], "RPBE": [13.0, 13.1, 13.1], "range": [0.6, 0.6, 0.6], "range_without_RPBE": [0.6, 0.6, 0.6]}}}, "in_rev-vdW-DF2": {"apart": {"Al(acac)Cl*": "Al to 1 Al and 1 Ni", "Al(acac)*": "Al to 2 Al and 2 Ni", "Cl*": "Cl to 1 Al and 2 Ni"}, "along_the_path": {"before": {"eV_against_the_top_on_the_structures_mesh": -0.57, "parting_Al1–Cl16_Å": 2.2, "bonded": "Al to 1 Al and 1 Ni"}, "top": {"eV_against_the_top_on_the_structures_mesh": 0.0, "parting_Al1–Cl16_Å": 4.36, "bonded": "Al to 2 Al and 2 Ni; Cl to 1 Al"}, "after": {"eV_against_the_top_on_the_structures_mesh": -0.01, "parting_Al1–Cl16_Å": 4.6, "bonded": "Al to 2 Al and 2 Ni; Cl to 1 Al and 1 Ni"}}, "at_the_top": {"bonds_to_the_slab_Å": {"Al1–Ni(s)": [2.35, 2.4], "Al1–Al(s)": [2.84, 2.86], "Cl16–Al(s)": [2.28]}, "own_bonds_Å": {"C2–C6": 1.49, "Al1–O7": 1.82, "C6–O7": 1.29, "C6–C8": 1.4, "C8–C10": 1.4, "C10–C11": 1.49, "Al1–O15": 1.83, "C10–O15": 1.29}, "bader_charge_e": 0.23, "bader_charges_e": {"Al1": 1.93, "C2": 0.02, "C6": 0.73, "O7": -1.31, "C8": -0.04, "C10": 0.73, "C11": 0.02, "O15": -1.32, "Cl16": -0.78}, "work_function_eV": {"clean": 4.89, "with_it": 3.21}, "d_band_centre_of_the_bonded_atoms_when_clean_eV": -1.53, "largest_move_of_a_slab_atom_Å": 0.17, "wavenumbers_cm-1": "19i 9 25 33 44 87 99 113 126 127 133 164 203 228 264 357 385 417 528 539 604 646 685 783 937 940 1003 1008 1017 1019 1170 1285 1339 1347 1361 1413 1415 1423 1431 1501 1522 2944 2949 2997 3002 3055 3057 3121", "structure_Å": "Al1 0.00 0.00 1.81; C2 -1.70 1.74 5.14; H3 -2.68 1.25 5.06; H4 -1.81 2.74 4.69; H5 -1.42 1.84 6.20; C6 -0.70 0.96 4.36; O7 -1.01 0.79 3.11; C8 0.47 0.44 4.94; H9 0.66 0.65 5.99; C10 1.38 -0.36 4.24; C11 2.61 -0.90 4.88; H12 3.49 -0.54 4.32; H13 2.62 -2.00 4.77; H14 2.70 -0.63 5.93; O15 1.22 -0.67 2.99; Cl16 -4.22 -1.02 2.20; Al(s) -1.71 1.29 -0.08; Al(s) 1.75 -1.19 -0.09; Ni(s) 0.81 1.17 -0.12; Ni(s) -0.77 -1.09 -0.12; Al(s) -3.24 -1.14 0.15"}}, "notes": ["In rev-vdW-DF2, optB88-vdW, RPBE the top lies below the reactants or the products, so the barrier is only the rise to the higher of those."], "run_times": ["a search for a fragment's poses with the learned potential PET-MAD (80 atoms): 675 s on 16 vCPUs (AMD EPYC).", "a search for a step's saddles with the learned potential PET-MAD (80 atoms): 1,657 s on 16 vCPUs (AMD EPYC).", "rev-vdW-DF2 search for a saddle and its ends in our DFT code, with the learned potential PET-MAD choosing the steps, 3 runs (80 atoms): 425 to 2,432 s each on 16 vCPUs (AMD EPYC).", "rev-vdW-DF2 relaxation of a slab in our DFT code (64 atoms): 23 s on 16 vCPUs (AMD EPYC).", "rev-vdW-DF2 single point on a slab in our DFT code, with a search for lower electronic states, 3 runs (64 to 80 atoms): 12 to 227 s each on 16 vCPUs (AMD EPYC).", "r²SCAN+rVV10 single point on a slab in our DFT code, with a search for lower electronic states, 2 runs (64 to 80 atoms): 68 to 133 s each on 16 vCPUs (AMD EPYC).", "optB88-vdW single point on a slab in our DFT code, with a search for lower electronic states, 2 runs (64 to 80 atoms): 25 to 50 s each on 16 vCPUs (AMD EPYC).", "RPBE single point on a slab in our DFT code, with a search for lower electronic states, 2 runs (64 to 80 atoms): 17 to 45 s each on 16 vCPUs (AMD EPYC).", "searches for saddles and their ends with a learned potential, and not DFT (80 atoms): 32 s on one shared H100.", "rev-vdW-DF2 relaxation of a held top in our DFT code, with the learned potential PET-MAD choosing the steps (80 atoms): 81 s on 16 vCPUs (AMD EPYC).", "rev-vdW-DF2 force constants of an adsorbate by finite differences in our DFT code, 3 runs (80 atoms): 451 to 475 s each on 16 vCPUs (AMD EPYC)."]}